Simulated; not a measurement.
{"formula": "C28H20Fe2N4O20Sr", "space_group": "P-1", "property": "band gap and magnetic moments under pressure", "method": {"name": "r²SCAN+rVV10, from cells of slightly less and more volume with the shape and atoms relaxed, at 0 K", "program": "dft", "known_error": "In our tests of r²SCAN on nine mostly stiff crystals without moments, the gap's dE/d ln V was on average 1.0 eV from the measured one and its dE/dP 7 meV per GPa, though a soft crystal's error per GPa can be many times that, and those tests say nothing of a magnet's slopes."}, "notes": ["The remaining notes are on the crystal's structure and ground state.", "Without a U, the gap in r²SCAN+rVV10 of a compound with moments on an open d shell can be several times too narrow.", "r²SCAN+rVV10 can choose the wrong magnetic order, or give one to a crystal that really has none."], "caution": "Some of these results are doubtful; see the notes after them.", "values": {"gap_slope_with_pressure_meV_per_GPa": -20.9, "gap_slope_with_log_volume_eV": 0.47, "least_direct_gap_slope_with_log_volume_eV": 0.51, "log_moment_slope_with_log_volume": 0.02, "hydrostatic_bulk_modulus_GPa": 22.4}, "structure": {"cell": {"a": 8.012, "b": 9.541, "c": 11.623, "alpha": 104.52, "beta": 98.14, "gamma": 112.2}, "sites": [["Sr", "1a", 0, 0, 0], ["Fe", "2i", 0.464, 0.771, 0.2284], ["C", "2i", 0.1145, 0.4184, 0.8061], ["C", "2i", 0.1994, 0.3191, 0.7668], ["C", "2i", 0.2242, 0.5765, 0.8792], ["C", "2i", 0.2668, 0.9913, 0.2718], ["C", "2i", 0.2781, 0.0188, 0.5389], ["C", "2i", 0.3012, 0.4324, 0.1012], ["C", "2i", 0.2961, 0.6308, 0.5469], ["C", "2i", 0.3053, 0.6243, 0.4273], ["C", "2i", 0.4215, 0.1241, 0.3788], ["C", "2i", 0.4186, 0.6339, 0.9081], ["C", "2i", 0.4237, 0.1382, 0.5008], ["C", "2i", 0.4322, 0.7585, 0.6445], ["C", "2i", 0.4587, 0.1931, 0.0183], ["C", "2i", 0.4936, 0.5271, 0.8666], ["O", "2i", 0.079, 0.2524, 0.4004], ["O", "2i", 0.1362, 0.8558, 0.8403], ["O", "2i", 0.1343, 0.017, 0.2296], ["O", "2i", 0.1437, 0.9038, 0.4608], ["O", "2i", 0.1848, 0.2964, 0.0363], ["O", "2i", 0.2618, 0.5507, 0.1439], ["O", "2i", 0.2843, 0.8633, 0.2269], ["O", "2i", 0.3073, 0.0467, 0.6558], ["O", "2i", 0.3722, 0.1017, 0.0697], ["O", "2i", 0.4534, 0.1481, 0.9038], ["N", "2i", 0.3844, 0.373, 0.7983], ["N", "2i", 0.441, 0.7392, 0.405], ["H", "2i", 0.036, 0.6305, 0.2166], ["H", "2i", 0.0019, 0.2002, 0.4491], ["H", "2i", 0.0736, 0.8115, 0.752], ["H", "2i", 0.1117, 0.1708, 0.3537], ["H", "2i", 0.1184, 0.1939, 0.712], ["H", "2i", 0.1611, 0.6557, 0.9126], ["H", "2i", 0.1837, 0.5353, 0.5616], ["H", "2i", 0.2024, 0.526, 0.3483], ["H", "2i", 0.2565, 0.9414, 0.8484], ["H", "2i", 0.4291, 0.7695, 0.7389]], "relaxed_in": "r²SCAN+rVV10", "starting_structure": "a measured one from the Crystallography Open Database"}, "ground_state": {"method": "r²SCAN+rVV10", "program": "dft", "energy_above_hull_meV_per_atom": 186, "band_gap_eV": 1.77, "magnetic_order": "antiferromagnetic"}, "notes_on_the_results": {"notes": ["With 2% less and more volume (steps of 0.02 in ln V), and the shape and atoms relaxed, in the same magnetic order, the pressure changes by +0.48 and −0.42 GPa, which is a bulk modulus of 22.4 GPa. Each 1% of volume changes a by 0.53%, b by 0.42% and c by 0.28%, and the angles too.", "The r²SCAN+rVV10 gap changes by −12 meV when squeezed and by +7 meV when stretched, so dE/d ln V is 0.47 eV and dE/dP is −20.9 meV per GPa. The two sides differ, so that slope is rough.", "The least direct gap changes by −12 meV when squeezed and by +8 meV when stretched, so its dE/d ln V is 0.51 eV and its dE/dP is −22.6 meV per GPa.", "The integral of the spin density's size, which is 0.14 μB per atom, changes by −0.04% when squeezed and by +0.04% when stretched, so d ln m/d ln V is 0.02.", "A slope of under 1 eV in the volume is within the method's error, so even its sign is unsure."]}, "run_times": {"this_property": ["r²SCAN+rVV10 relaxation in a fixed cell, 11 runs (75 atoms, 60 k-points, spin-polarised): from 2.9 min (4 steps) to 15 min (5 steps) on 16 vCPUs, summing to 73 min.", "r²SCAN+rVV10 single point with band energies, 3 runs (75 atoms, 60 k-points, bands at 66 k-points, spin-polarised): 1.8 to 7.0 min each on 16 vCPUs, summing to 11 min.", "Together these used 22 vCPU-hours."]}}